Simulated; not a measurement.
{"formula": "SrCrIn5", "space_group": "P4/mmm", "property": "optical response and colour of a metal", "method": {"name": "r²SCAN", "program": "dft", "known_error": "In our tests on 21 metals, its reflectance near 633 nm missed the measured one by 4 percentage points in the median, but by 19 to 28 in copper, TiN and AuAl₂, and in an earlier test by 38 in VN."}, "notes": ["The spectrum is that of independent particles, without local fields or spin–orbit coupling. The free electrons' damping isn't calculated, but taken as 0.1 eV. The transitions between bands are smeared by 0.1 eV, and their lifetimes, which would smooth peaks and dips, are left out.", "A reflectance is a flat surface's at normal incidence, and the colour is that of its mirror reflection in daylight. They and ε are means over polarisations. The film is free-standing and has that mean ε, and the sunlight is AM1.5G. The sphere is far smaller than the wavelength, and a value for a range is a mean over photon energy.", "These are the figures of the magnetic order that is given, and can change much with that order. The plasma energy and colour can be far off if the moments are false.", "The lowest plasmon is taken as the first energy at which ε₁ rises through zero with an ε₂ under 2, or under 5 if that zero is sharp. The strongest peak of energy loss can lie far higher. Over 8 eV ε₁ often grazes zero, so the plasmon can be many eV wide, and another zero could have counted. Its energy hasn't been tested against measurement.", "The remaining notes are on the crystal's structure and ground state.", "r²SCAN puts the magnetic metals Cr, Fe and Co too low in energy beside many of their compounds, so one that has been made can seem unstable, most of all where that element is among its competing phases.", "r²SCAN can give a metal moments that are too large, or that the real one lacks, and can choose the wrong order."], "values": {"unscreened_plasma_energy_of_free_electrons_eV": 4.88, "least_unscreened_plasma_energy_over_polarisations_eV": 4.71, "polarisation_of_plasmon_and_onset": "none, as they are those of the mean ε", "lowest_plasmon_eV": 11.48, "interband_onset_eV": null, "reflectance_percent": {"450 nm": 69, "550 nm": 67, "633 nm": 69, "650 nm": 69}, "permittivity_at_633_nm": {"ε1": -14, "ε2": 22}, "interband_ε2": {"0.5 eV": 48, "0.75 eV": 66, "1 eV": 60, "1.25 eV": 42, "1.5 eV": 31, "2 eV": 21, "3 eV": 9.0, "5 eV": 4.7}, "plasmonic_quality_−ε1/ε2_at_633_nm": 0.62, "colour_CIELAB": {"L*": 86, "a*": 0, "b*": -1, "C*": 1}, "sunlight_absorbed_by_an_opaque_piece_percent": 29, "daylight_through_a_10_nm_film_percent": 20, "width_of_hyperbolic_range_eV": 0.0, "absorption_of_a_small_sphere_in_water_um2_per_um3": {"400 to 700 nm": 14, "700 to 1350 nm": 3.5}, "mean_interband_ε2_from_800_to_2500_nm": 51}, "structure": {"cell": {"a": 4.842, "c": 7.731}, "sites": [["Sr", "1a", 0, 0, 0], ["Cr", "1b", 0, 0, 0.5], ["In", "1c", 0.5, 0.5, 0], ["In", "4i", 0, 0.5, 0.3028]], "relaxed_in": "r²SCAN", "starting_structure": "a guess, made by putting other elements into a known structure and scaling its cell"}, "ground_state": {"method": "r²SCAN", "program": "dft", "energy_above_hull_meV_per_atom": 81, "magnetic_order": "ferromagnetic"}, "notes_on_the_results": {"notes": ["The free electrons' plasma energy is 4.88 eV (4.7 across c and 5.2 along c). With the transitions between bands, the lowest plasmon lies at 11.48 eV, where the mean ε₁ rises through zero and ε₂, with the free electrons' part, is 0.35.", "Up to 8 eV, the mean ε₂ of the transitions between bands has a local peak of 68 at 0.8 eV. It is already over 1 at 0.3 eV, the lowest energy that is looked at, so no onset is given. A clear window, in which it stays under 1 just above the plasmon, is looked for only where the plasmon lies under 5 eV.", "At 633 nm, depending on the polarisation, it reflects 68% across c and 71% along c, a contrast of 3 points.", "The absorption of a small sphere of it in water has no strong, clear peak between 0.5 and 5 eV, but rises to 108 μm² per μm³ by 5 eV. The sphere's plasmon needs ε₁ near −3.5 and a small ε₂.", "From 0.67 eV to 0.84 eV, ε₁ is negative for one polarisation and positive for another. But to count as hyperbolic it has to be larger in size than ε₂ in both, and no such range is 0.05 eV wide. Within that stretch it comes nearest at 0.76 eV, where ε is 5.3 + 65i across c and −23 + 85i along c."]}, "run_times": {"this_property": ["r²SCAN single point with independent-particle optics (7 atoms, 512 k-points, 109 bands, k·p interpolation between the k-points, spin-polarised): 3.0 min on 4 vCPUs (AMD EPYC)."]}}